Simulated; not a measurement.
{"formula": "Zr2Ga", "space_group": "I4/mcm", "property": "relaxed structure and ground state", "method": {"name": "B3LYP", "program": "dft", "in_general": "The crystal is relaxed with density functional theory in a plane-wave PAW code, using B3LYP, a hybrid functional that was fitted to molecules, with a fifth of exact exchange, with spin. DFT starts from a learned potential's guess (PET-MAD or PET-OMat) where that lies near the starting structure, and from the starting structure too where the guess goes far. A few collinear magnetic orders are tried wherever a moment survives, and the relaxation keeps the starting symmetry unless such an order lowers it. All this is at 0 K, for perfectly ordered crystals, without zero-point energy, spin–orbit coupling, a Hubbard U or long-range dispersion forces. Here r²SCAN relaxes each crystal first and searches its magnetic orders. B3LYP then relaxes it again on a coarser k-mesh, and its energy is corrected to the usual mesh by the change that r²SCAN shows between the two. In HSE06, where we tested it, that leaves an error of about 2 meV per atom in an insulator, and up to 20 in a metal. Where both functionals give a crystal no moments and a gap of over 0.15 eV, and r²SCAN shows that the coarser mesh displaces its structure, that is corrected in the same way."}, "notes": ["B3LYP began from r²SCAN's result, and ran on a coarser k-mesh. Its energy is corrected to the usual mesh by the change that r²SCAN shows between the two, which in a metal leaves it uncertain by 5 to 20 meV per atom."], "structure": {"cell": {"a": 6.767, "c": 5.47}, "sites": [["Zr", "8h", 0.1527, 0.6527, 0], ["Ga", "4a", 0, 0, 0.25]], "relaxed_in": "B3LYP", "starting_structure": "a measured one from the Crystallography Open Database", "before_relaxation": {"space_group": "I4/mcm", "cell": {"a": 6.708, "c": 5.437}, "sites": [["Zr", "8h", 0.1543, 0.6543, 0], ["Ga", "4a", 0, 0, 0.25]]}}, "values": {"volume_Å3_per_atom": 20.87, "density_g_per_cm3": 6.69, "formation_energy_eV_per_atom": -0.446, "band_gap_eV": 0.0, "magnetic_order": "none"}, "measured": ["Measured at an unlisted temperature: a = 6.708 Å and c = 5.437 Å (Havinga et al., Journal of the Less-Common Metals 27, 169, 1972; COD 1524521). The relaxed volume is 2.4% larger. In the measured cell, the relaxed fractional coordinates put every atom within 0.02 Å of its measured place."], "notes_on_the_results": {"notes": ["Relaxed Zr₂Ga: space group I4/mcm, 6 atoms in the primitive cell, 20.87 Å³ per atom, 6.69 g/cm³", "Neighbours: Zr has 4 Ga at 2.91 Å and 11 Zr (1 at 2.92 and 10 at 3.31 to 3.63 Å). Ga has 2 Ga at 2.73 Å and 8 Zr at 2.91 Å.", "Formation energy: −0.446 eV per atom, from hcp Zr (space group P6_3/mmc) and α-Ga (space group Cmce).", "Magnetism: no moments. No lower state with moments came from a search in r²SCAN.", "r²SCAN had relaxed the crystal to 20.35 Å³ per atom.", "Band gap (B3LYP): none, so it is a metal."]}, "run_times": {"this_calculation": ["r²SCAN single point, 13 runs: from 3 s (6 atoms, 256 k-points, light settings) to 25 s (6 atoms, 256 k-points, spin-polarised, light settings) on 4 vCPUs, summing to 2.1 min.", "r²SCAN relaxation (6 atoms, 7×7×7 k-mesh, 7 steps): 12 s on 4 vCPUs (AMD EPYC).", "r²SCAN relaxation (6 atoms, 9×9×9 k-mesh, 4 steps): 7 s on 16 vCPUs (AMD EPYC).", "B3LYP relaxation (6 atoms, 5×5×5 k-mesh, 5 steps): 2.2 min on 16 vCPUs (Intel Xeon).", "Together these used 46 vCPU-minutes."]}}